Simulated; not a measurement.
{"formula": "Y2CoCu3Ga4", "space_group": "P-4m2", "property": "orbital make-up of the electronic states", "method": {"name": "r²SCAN, with Löwdin's projections of the states", "program": "our DFT code", "known_error": "In our tests on 61 crystals, our DFT code and VASP agreed within 0.05 eV on a centre and 1 point on a share nine times in ten, but another choice of orbitals often changes a share by 10 to 60% of itself, and typically moves a centre by 0.1 eV, or by 0.3 for an early metal's d and 0.7 for a metal's p."}, "notes": ["Our DFT code projects the states on free atoms' orbitals, made orthogonal by Löwdin's method, and our own script averages over energy, so counts and shares are approximate.", "A shell's centre is the mean energy of the middle 80% of its filled states, over all its element's atoms, and its marks are the means around their 10% and 90% points. Its count includes its share of the bonds, so a formally empty shell has one too.", "Energies are from the Fermi level, and states are counted down to −12 eV, or −17 for Y 4d, Ga 4s and Ga 4p. A shell may have gaps between its marks, so its centre is a mean and needn't be a level. Weight in a distant band can pull a mark far out, and the centre too.", "Densities of states are of both spins, and are converged to about 5%, except beside narrow peaks and in dips. Those at the Fermi level are averaged over about 0.1 eV, so beside a steep edge they take in its tail.", "The rest of the states lies in shells that aren't named, such as most elements' outer s, or in no orbital, as between the atoms. Most metals' empty p shells aren't projected on, so their neighbours' counts and shares take in part of that weight.", "The d shell of Y is wide enough to take in part of the neighbours' states, so its weight in the filled states and at the Fermi level can be too high.", "The remaining notes are on the crystal's structure and ground state.", "r²SCAN puts the magnetic metals Cr, Fe and Co too low in energy beside many of their compounds, so one that has been made can seem unstable, most of all where that element is among its competing phases.", "r²SCAN can give a metal moments that are too large, or that the real one lacks, and can choose the wrong order."], "structure": {"cell": {"a": 4.081, "c": 10.025}, "sites": [["Y", "2g", 0, 0.5, 0.243], ["Co", "1a", 0, 0, 0], ["Cu", "1b", 0.5, 0.5, 0], ["Cu", "2g", 0, 0.5, 0.6359], ["Ga", "1c", 0.5, 0.5, 0.5], ["Ga", "1d", 0, 0, 0.5], ["Ga", "2g", 0, 0.5, 0.8736]], "relaxed_in": "r²SCAN", "starting_structure": "a calculated one from the Alexandria database"}, "values": {"filled_shells": {"Y 4d": {"electrons_per_atom": 2.1, "centre_eV": -2.35, "lower_mark_eV": -6.7, "upper_mark_eV": -0.3}, "Co 3d": {"electrons_per_atom": 7.8, "centre_eV": -2.07, "lower_mark_eV": -3.6, "upper_mark_eV": -0.7}, "Cu 3d": {"electrons_per_atom": 9.7, "centre_eV": -3.48, "lower_mark_eV": -4.2, "upper_mark_eV": -2.5}, "Ga 4s": {"electrons_per_atom": 1.2, "centre_eV": -6.7, "lower_mark_eV": -9.2, "upper_mark_eV": -2.1}, "Ga 4p": {"electrons_per_atom": 2.6, "centre_eV": -2.81, "lower_mark_eV": -6.5, "upper_mark_eV": -0.5}}, "states_at_the_fermi_level_per_eV_per_atom": 0.4, "mean_states_per_eV_per_atom_in_ranges_from_the_fermi_level": {"−1.5 to 0 eV": 0.64, "−0.3 to 0 eV": 0.45, "0 to 0.3 eV": 0.43, "0 to 1.5 eV": 0.4}, "shares_at_the_fermi_level_percent": {"Ga 4p": 35, "Y 4d": 34, "Co 3d": 13, "Cu 3d": 7, "Ga 4s": 3, "the rest": 7}, "states_at_the_fermi_level_per_eV_per_atom_of_its_element": {"Y 4d": 0.68, "Co 3d": 0.53, "Cu 3d": 0.096, "Ga 4s": 0.03, "Ga 4p": 0.34}}, "ground_state": {"method": "r²SCAN", "program": "our DFT code", "energy_above_hull_meV_per_atom": 19, "magnetic_order": "antiferromagnetic"}, "notes_on_the_results": {"notes": ["Within 1.5 eV of the Fermi level the density of states, per eV and atom and averaged over about 0.1 eV, is highest (0.84) at −1.15 eV. Within 1.5 eV of the Fermi level it is lowest (0.30) at the upper end of that range."]}, "run_times": {"this_property": ["Our DFT code, r²SCAN single point with density of states (20 atoms, 144 k-points, 1,008-point k-mesh for the density of states, spin-polarised): 4.4 min on 16 vCPUs (AMD EPYC)."]}}